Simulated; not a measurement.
{"formula": "Tm6TeO12", "space_group": "R-3", "property": "band gap", "method": {"name": "HSE06, without phonons or spin–orbit coupling, but for the values that name the coupling", "program": "our DFT code", "known_error": "In our tests on crystals other than halides to which it gave 4 to 6 eV, HSE06 missed 14 measured band gaps by 0.4 eV on average, nearly always too narrow, and 28 edges of absorption by as much, either way."}, "notes": ["HSE06's band edges were sought on its k-mesh, at points where the ground state's bands lie at or near their edges, and where its own levels pointed to a narrower gap. So a place that symmetry doesn't fix is usually taken from those bands, and is only rough.", "Real 4f levels can lie within the gap, and absorb light below it.", "Coordinates of k are in the reciprocal axes of the conventional cell.", "The remaining notes are on the crystal's structure and ground state.", "Tm is calculated as trivalent, with its 4f electrons held in the core, so their moment and levels are left out. Its PAW file is pslibrary's, regenerated with an added f projector that was set by agreement with VASP.", "Tm's empty 4f level may really lie below the conduction band, and narrow the gap.", "The ground state's values with spin–orbit coupling are our DFT code's without it, plus the changes that VASP finds in r²SCAN, since our DFT code can't add it with our PAW files that hold 4f electrons in the core."], "caution": "Some of these results are doubtful; see the notes after them.", "values": {"band_gap_eV": 4.73, "gap_type": "indirect", "valence_top_at": "near k = (0.47, −0.38, 0.25)", "conduction_bottom_at": "Γ", "least_direct_gap_eV": 4.89, "least_direct_gap_at": "Γ", "band_gap_with_spin_orbit_eV": 4.73, "least_direct_gap_with_spin_orbit_eV": 4.87}, "structure": {"cell": {"a": 9.622, "c": 9.148}, "sites": [["Tm", "18f", 0.0401, 0.2528, 0.6428], ["Te", "3a", 0, 0, 0], ["O", "18f", 0.0311, 0.2227, 0.3999], ["O", "18f", 0.0392, 0.1871, 0.8873]], "relaxed_in": "r²SCAN", "starting_structure": "a calculated one from the Open Quantum Materials Database"}, "ground_state": {"method": "r²SCAN", "program": "our DFT code", "energy_above_hull_meV_per_atom": 0, "band_gap_eV": 3.65, "band_gap_with_spin_orbit_eV": 3.65, "magnetic_order_without_4f_moments": "none"}, "notes_on_the_results": {"notes": ["Spin–orbit coupling doesn't change the gap in VASP's r²SCAN on this structure, and so is taken not to change HSE06's. That is only an estimate. The least direct gap with it is estimated in the same way. The coupling can't be added in our DFT code, since our PAW files with 4f electrons in the core are only scalar-relativistic."]}, "run_times": {"this_property": ["Our DFT code, HSE06 single point with band energies (19 atoms, 3×3×3 k-mesh, bands at 4 k-points): 2.3 min on 16 vCPUs (Intel Xeon)."]}}